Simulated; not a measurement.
{"formula": "PdSiSe3", "space_group": "C2/m", "property": "Bader charges", "method": {"name": "r²SCAN+rVV10, with Bader's analysis of the density", "program": "our DFT code", "known_error": "In our tests on over 100 crystals, our DFT code's and VASP's mean charges of an element differed by 0.01 e in the median, and by about 0.3 e at most, in perchlorates, where our DFT code's match a calculation with all the electrons."}, "notes": ["Sites are numbered by element in the order of the structure's list, and are given only where an element's atoms differ by 0.05 e or more.", "A Bader charge is not an oxidation state: in a salt it's usually smaller, and in an alloy it also counts how the atoms share the space.", "Our own script averages the atoms' charges, and gives any maximum of the density on a bond between two like atoms of a non-metal or metalloid to those atoms.", "The remaining notes are on the crystal's structure and ground state.", "The gap in r²SCAN+rVV10 is typically 20 to 30% too narrow, by our tests."], "values": {"mean_charges_e": {"Pd": 0.19, "Si": 2.15, "Se": -0.78}, "charges_of_unlike_sites_e": {"Se1": -1.07, "Se2": -0.64, "Se3": -0.63}, "mean_basin_volumes_Å3": {"Pd": 19.7, "Si": 8.7, "Se": 30.3}}, "structure": {"cell": {"a": 14.609, "b": 3.579, "c": 9.484, "beta": 105.62}, "sites": [["Pd", "4i", 0.1099, 0, 0.4716], ["Si", "4i", 0.4145, 0, 0.1965], ["Se", "4i", 0.1286, 0, 0.9604], ["Se", "4i", 0.3211, 0, 0.3549], ["Se", "4i", 0.4241, 0, 0.7116]], "relaxed_in": "r²SCAN+rVV10", "starting_structure": "a calculated one, made by putting other elements into a structure from the Materials Project or the Crystallography Open Database and relaxing it with the learned potential PET-OMat"}, "ground_state": {"method": "r²SCAN+rVV10", "program": "our DFT code", "energy_above_hull_meV_per_atom": 0, "magnetic_order": "none"}, "run_times": {"this_property": ["Our DFT code, r²SCAN+rVV10 single point with Bader charges (10 atoms, 180 k-points): 12 s on 16 vCPUs (AMD EPYC)."]}}